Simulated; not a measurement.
{"formula": "YPd2Sn", "space_group": "P6_3/mmc", "property": "electric field gradients and quadrupole couplings", "method": {"name": "r²SCAN", "program": "dft", "known_error": "In our tests on 74 crystals, 83 quadrupole couplings of various elements lay typically 10% from the measured ones, and within 25% four times in five, though small ones can be far off."}, "notes": ["Spin–orbit coupling is left out, which can move the gradients at and beside Sn. In our tests it moved some heavy elements' by next to nothing, and Bi's in Bi₂Se₃ by over half."], "caution": "Some of these results are doubtful; see the notes after them.", "values": {"sites": null}, "structure": {"cell": {"a": 4.554, "c": 8.971}, "sites": [["Y", "2c", "1/3", "2/3", 0.25], ["Pd", "4f", "1/3", "2/3", 0.5849], ["Sn", "2a", 0, 0, 0]], "relaxed_in": "r²SCAN", "starting_structure": "a calculated one from the Alexandria database"}, "ground_state": {"method": "r²SCAN", "program": "dft", "energy_above_hull_meV_per_atom": 0, "magnetic_order": "none"}, "notes_on_the_results": {"notes": ["The gradients are for atoms at rest. Vzz is the tensor's principal value of largest size, in 10²¹ V/m², and η its asymmetry. C_Q is the size of eQVzz/h, for ¹⁰⁵Pd, which has spin 5/2 and Q = +660 mb (Stone, IAEA, INDC(NDS)-0833, 2021). None is given as a value, since a gradient at Pd didn't settle.", "The gradient at Pd didn't settle, since its Vzz of about −0.15 changes by 0.11 on a coarser mesh of k-points.", "Vzz at other sites: Y −3.63, Sn +16.6.", "At another element's site that isn't called unsure, a coarser mesh of k-points may change the gradient by up to a quarter, or by 0.04 × 10²¹ V/m² where it is small."]}, "run_times": {"this_property": ["r²SCAN single point with electric field gradients (8 atoms, 2,916 k-points): 11 s on 16 vCPUs (AMD EPYC).", "r²SCAN single point with electric field gradients (8 atoms, 1,372 k-points): 20 s on 4 vCPUs (AMD EPYC).", "Together these used 4.3 vCPU-minutes."]}}